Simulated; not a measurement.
{"formula": "MgAl2O4", "space_group": "Fd-3m", "property": "the electronic and static permittivities, Born charges and optical vibrations at Γ", "method": {"name": "the dielectric response, starting from the crystal as relaxed in r²SCAN0", "program": "our DFT code", "run_in": "r²SCAN0", "as_run": ["Our DFT code calculated the response to a field and the vibrations at Γ by perturbation theory in r²SCAN0, for the relaxed crystal."], "by_quantity": ["birefringence: r²SCAN0, of the electrons alone, at long wavelengths; in size", "refractive index: r²SCAN0, of the electrons alone, at long wavelengths"], "in_general": "Perturbation theory gives the electronic permittivity and, except in most magnets, the Born charges. Where it can't take the ground state's functional, another stands in. Harmonic vibrations give the ions' part. Against measurements, r²SCAN's electronic permittivity was typically 5% off (HSE06's 2%), at worst 31% high or 66% low, and the top frequency 3%. Across 120 crystals, r²SCAN's static permittivity was typically 4% off below 20, and 21% above. Our DFT code gives the electrons' response and force constants. A repeat uses VASP. Our own scripts take slopes where runs give only forces or Berry phases, impose symmetry and sum rules, find the modes, and apply Gonze and Lee's formulas."}, "notes": ["Our DFT code calculated the response to a field and the vibrations at Γ by perturbation theory in r²SCAN0, for the relaxed crystal."], "values": {"electronic_permittivity": 2.77, "static_permittivity": 7.6, "refractive_index": 1.663, "birefringence": 0, "lowest_optical_vibration_at_Γ_in_cm⁻¹": 274, "highest_vibration_at_Γ_without_the_longitudinal_shift_in_cm⁻¹": 795, "highest_vibration_at_Γ_with_the_longitudinal_shift_in_cm⁻¹": 884}, "structure": {"origin_choice": 2, "cell": {"a": 8.03}, "sites": [["Mg", "8a", 0.125, 0.125, 0.125], ["Al", "16d", 0.5, 0.5, 0.5], ["O", "32e", 0.2636, 0.2636, 0.2636]], "relaxed_in": "r²SCAN0", "starting_structure": "a measured one from the Crystallography Open Database"}, "notes_on_the_results": {"notes": ["Electronic permittivity ε∞, with the ions held: 2.77. Well below the gap and above the vibrations, the mean gives a refractive index of 1.663.", "Born charges in e, as means over directions: Mg +2.03, Al +2.81 (principal values +2.54, +2.54 and +3.35), O −1.91.", "Static permittivity, with the ions free and the cell held: 7.61. Of the 4.85 that the ions add to the mean, 3.97 comes from the vibration at 493 cm⁻¹ (kinetic energy 52% Al and 43% O) and 0.56 from that at 695 cm⁻¹ (61% O and 37% Al). The lowest vibration that adds 0.1 or more is at 318 cm⁻¹ (51% Mg, 27% Al and 22% O), and adds 0.28. The polar vibrations' mean frequency, weighted by what each adds and taken over inverse squares, is 487 cm⁻¹.", "Optical vibrations at Γ, without the longitudinal shift, in cm⁻¹: 274 (×3), 318* (×3), 323 (×3), 357 (×3), 409 (×2), 422 (×2), 475 (×3), 493* (×3), 578 (×3), 598* (×3), 626 (×2), 680, 693 (×3), 695* (×3), 779, 795. Those marked * are infrared-active. The lowest one's kinetic energy is 80% Al and 20% O, and the highest one's 100% O. With the field that a long polar wave brings, the highest frequency in any direction is 884 cm⁻¹, and that vibration's kinetic energy is 56% O and 37% Al."]}, "run_times": {"this_calculation": ["Our DFT code, r²SCAN0 DFPT Γ-point phonons with their ground state (14 atoms, 4×4×4 k-mesh): 3.0 min on 16 vCPUs (Intel Xeon).", "Our DFT code, r²SCAN0 single point (14 atoms, 3×3×3 k-mesh): 5 s on 16 vCPUs (Intel Xeon).", "Our DFT code, r²SCAN0 DFPT permittivity and Born charges with their ground state (14 atoms, 3×3×3 k-mesh): 25 s on 16 vCPUs (Intel Xeon).", "Together these used 56 vCPU-minutes."]}}